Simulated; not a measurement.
{"formula": "Ca3(PO4)2", "space_group": "R-3m", "property": "Seebeck coefficient against doping and temperature", "of": {"carriers": "holes"}, "method": {"name": "Boltzmann equation at a constant relaxation time, on r²SCAN's bands with spin–orbit coupling", "program": "The DFT code and BoltzTraP2 26.3.1"}, "notes": ["BoltzTraP2 interpolated the bands from 81 k-points that symmetry leaves distinct, and misses further points near the edges by about 2 meV.", "Each mass is that of one parabolic band with as many holes and the same conductivity or Seebeck coefficient.", "The values without an axis are for grains of all orientations side by side.", "While one sign of carrier conducts, the coefficient depends on how the relaxation time changes with energy, and not on its length. The second set of values has scattering in proportion to the density of states, which in doped crystals missed measurements by more, nearly always falling short, and sometimes had the wrong sign.", "Doping only moves the Fermi level in the static crystal's bands, which is crude at 10²¹ per cm³. Phonon drag and polarons are left out, and whether the crystal can be so doped or so heated isn't calculated.", "The remaining notes are on the crystal's structure and ground state.", "The measured crystal that matches it was made under high pressure, and may be only metastable at normal pressure.", "A real form can lie above another if it is made at high pressure or temperature. DFT can also misrank two forms, as r²SCAN puts rutile above anatase, and hcp Co above bcc.", "The gap in r²SCAN is typically 20 to 30% too narrow, by our tests."], "caution": "Some of these results are doubtful; see the notes after them.", "structure": {"cell": {"a": 5.245, "c": 18.638}, "sites": [["Ca", "3a", 0, 0, 0], ["Ca", "6c", 0, 0, 0.2032], ["P", "6c", 0, 0, 0.4051], ["O", "6c", 0, 0, 0.3233], ["O", "18h", 0.1602, 0.8398, 0.567]], "relaxed_in": "r²SCAN", "starting_structure": "a measured one from the Crystallography Open Database"}, "values": {"net_doping_per_cm3": [1e+18, 1e+19, 1e+20, 1e+21], "seebeck_coefficient_microvolt_per_K": {"300 K": [736, 538, 342, 161], "600 K": [820, 622, 424, 229], "900 K": [862, 663, 465, 268]}, "seebeck_coefficient_with_scattering_by_density_of_states_microvolt_per_K": {"300 K": [664, 466, 274, 115], "600 K": [765, 567, 370, 181], "900 K": [814, 616, 418, 223]}, "seebeck_coefficient_by_axis_microvolt_per_K": {"a": {"300 K": [764, 565, 368, 175], "600 K": [831, 633, 434, 237], "900 K": [867, 669, 471, 273]}, "c": {"300 K": [706, 508, 313, 139], "600 K": [802, 604, 406, 216], "900 K": [852, 654, 456, 260]}}, "conductivity_over_relaxation_time_1e18_per_ohm_m_s": {"300 K": [0.0081, 0.081, 0.81, 7.7], "600 K": [0.0068, 0.068, 0.68, 6.6], "900 K": [0.0056, 0.056, 0.56, 5.4]}, "conductivity_over_relaxation_time_by_axis_1e18_per_ohm_m_s": {"a": {"300 K": [0.0064, 0.064, 0.65, 6.9], "600 K": [0.0063, 0.063, 0.63, 6.2], "900 K": [0.0054, 0.054, 0.54, 5.2]}, "c": {"300 K": [0.012, 0.11, 1.1, 9.2], "600 K": [0.0079, 0.079, 0.79, 7.2], "900 K": [0.0061, 0.061, 0.61, 5.8]}}, "fermi_level_below_the_valence_band_top_eV": {"300 K": [-0.15, -0.09, -0.03, 0.04], "600 K": [-0.37, -0.25, -0.13, 0.0], "900 K": [-0.61, -0.43, -0.25, -0.06]}, "conductivity_mass_in_electron_masses": {"300 K": [3.5, 3.5, 3.5, 3.7], "600 K": [4.1, 4.1, 4.1, 4.3], "900 K": [5.0, 5.0, 5.0, 5.2]}, "seebeck_mass_in_electron_masses": {"300 K": [6.6, 6.6, 6.6, 6.8], "600 K": [6.3, 6.3, 6.3, 6.2], "900 K": [5.8, 5.8, 5.8, 5.7]}, "highest_power_factor_over_relaxation_time_1e10_W_per_m_K2_s": {"300 K": 20, "600 K": 34, "900 K": 39}, "doping_at_that_power_factor_per_cm3": {"300 K": 1e+21, "600 K": 1e+21, "900 K": 1e+21}, "seebeck_coefficient_at_that_power_factor_microvolt_per_K": {"300 K": 161, "600 K": 229, "900 K": 268}, "gap_of_these_bands_eV": 6.29}, "ground_state": {"method": "r²SCAN", "program": "dft", "energy_above_hull_meV_per_atom": 15, "magnetic_order": "none"}, "notes_on_the_results": {"notes": ["The bands have a gap of 6.29 eV, against a gap of 6.30 eV without spin–orbit coupling.", "Within 0.3 eV of their top, the valence bands have maxima at the zone-boundary point k = (0, 0, 1.5) (one valley, shared by 2 bands), at the zone-boundary point k = (0, 0, 1.5) (one valley, 0.06 eV lower), at the zone-boundary point k = (0, 0.5, 1) (3 valleys, 0.21 eV lower) and at a point near k = (0, 0.29, 1.04) (6 valleys, 0.30 eV lower). Here k is in the reciprocal axes of the conventional cell. Valleys with a barrier of under 15 meV between them count as one.", "The highest power factor is sought among the dopings of 10¹⁷ to 10²¹ per cm³ that give the coefficient the carriers' own sign, and leave the Fermi level within 0.5 eV of the gap. At 300, 600 and 900 K it is still rising at one of those limits.", "The remaining notes are on the crystal's structure and ground state.", "The crystal lies 15 meV per atom above another structure of this formula, one from the Materials Project in space group R3."], "on_the_method": {"known_error": "In our only tests with gaps over 1 eV in r²SCAN, on three oxides and TiCoSb, whose gaps reach 2.2 eV, it fell short of all 14 measured coefficients, typically by a third."}}, "run_times": {"this_property": ["r²SCAN+SOC single point with band energies, 2 runs (13 atoms, 108 k-points): 10 s (bands at 32 k-points) and 19 s (bands at 73 k-points) on 16 vCPUs (AMD EPYC).", "BoltzTraP2, band interpolation and Boltzmann transport (13 atoms, 13 bands, 81 irreducible k-points): 9 s on 4 vCPUs (AMD EPYC).", "BoltzTraP2, band interpolation and search for valleys (13 atoms, 13 bands, 81 irreducible k-points): 4 s on 4 vCPUs (AMD EPYC).", "Together these used 8.6 vCPU-minutes."]}}